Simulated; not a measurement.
{"formula": "RbTl2PbBr5", "space_group": "Immm", "property": "effective masses", "method": {"name": "r²SCAN+rVV10 without spin–orbit coupling or phonons, as the bare bands' conductivity masses, averaged over each edge's carriers at 300 K", "program": "The DFT code and BoltzTraP2 26.3.1", "known_error": "Without spin–orbit coupling, masses in compounds of Tl, Pb, Bi, Po or At can be far off, and in our tests on two lead chalcogenides were about four times the measured ones or more."}, "notes": ["A carrier's mass is the harmonic mean over directions.", "The distance to the next band is the least at one k-point, among the states within 0.1 eV of the edge.", "Spin–orbit coupling on its heavy atoms can change the masses markedly.", "Coordinates of k are in the reciprocal axes of the conventional cell.", "The remaining notes are on the crystal's structure and ground state.", "Without spin–orbit coupling, the gap in r²SCAN+rVV10 of a halide of Tl or Pb is typically about 10% too narrow.", "With spin–orbit coupling a gap in r²SCAN+rVV10 is usually too narrow, so it needn't be nearer the real one than the gap without."], "structure": {"cell": {"a": 5.682, "b": 7.863, "c": 16.048}, "sites": [["Rb", "2a", 0, 0, 0], ["Tl", "4j", 0.5, 0, 0.2929], ["Pb", "2c", 0.5, 0.5, 0], ["Br", "2d", 0.5, 0, 0.5], ["Br", "8l", 0, 0.2567, 0.3631]], "relaxed_in": "r²SCAN+rVV10", "starting_structure": "a calculated one from the Alexandria database"}, "values": {"electron_mass_mₑ": 0.35, "electron_masses_by_direction_mₑ": {"along a": 0.15, "along b": 0.95, "along c": 1.6}, "electron_density_of_states_mass_mₑ": 0.81, "effective_density_of_conduction_states_at_300_K_per_cm3": 1.8e+19, "conduction_bottom_at": "zone-boundary point k = (0.5, 0, 0.5)", "distance_to_the_next_conduction_band_eV": 0.42, "hole_mass_mₑ": 0.48, "hole_masses_by_direction_mₑ": {"along a": 0.24, "along c": 0.6, "along b": 2.3}, "hole_density_of_states_mass_mₑ": 1.0, "effective_density_of_valence_states_at_300_K_per_cm3": 2.6e+19, "valence_top_at": "zone-boundary point k = (0.5, 0, 0.5)", "distance_to_the_next_valence_band_eV": 0.88}, "ground_state": {"method": "r²SCAN+rVV10", "program": "dft", "energy_above_hull_meV_per_atom": 103, "magnetic_order": "none"}, "run_times": {"this_property": ["r²SCAN+rVV10 single point with band energies (9 atoms, 24 k-points, bands at 34 k-points): 24 s on 4 vCPUs (Intel Xeon).", "r²SCAN+rVV10 single point with band energies, 5 runs (9 atoms, 24 k-points): from 10 s (bands at 158 k-points) to 18 s (bands at 260 k-points) on 16 vCPUs (Intel Xeon), summing to 68 s.", "BoltzTraP2, band interpolation and Boltzmann transport (9 atoms, 4 bands, 686 irreducible k-points): 13 s on 4 vCPUs (AMD EPYC).", "Together these used 21 vCPU-minutes."]}}